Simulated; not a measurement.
{"step": "SiH2N(CH3)2* → N(CH3)2* + SiH2*", "face": "PtSi(011)", "about": "Part of a network of reactions for the thermal atomic layer deposition of PtSi on itself. The slab was cut from the crystal at rev-vdW-DF2's lattice (a = 5.657, b = 3.626, c = 5.967 Å), and is 8.2 Å thick, with its lowest 50% of atoms held and Si outermost. In rev-vdW-DF2 it had the lowest surface energy of 37 endings of 9 low-index faces that aren't polar, each in its smallest cell, at chemical potentials midway between those of the film's equilibria with its two neighbouring solids. In rev-vdW-DF2's tests of this slab with Cl, CO and an adatom, a finer k-mesh than the energies' moved an energy of adsorption by up to 0.02 eV (1.4%), and more held layers by 0.11 eV (9.7%), where the percentages are of those energies' mean size.", "method": "Plane-wave PAW DFT in our DFT code. rev-vdW-DF2 made the structures and vibrations, from starts that learned potentials proposed, and r²SCAN+rVV10, optB88-vdW and RPBE are single points on those structures. optB88-vdW is close kin to rev-vdW-DF2, so their agreement shows little, and RPBE has no dispersion, so it binds large fragments too weakly. A star marks what is adsorbed. Each fragment is alone in its cell on a clean face, where a film that grows is crowded and rough. Energies are electronic, with no zero-point energy unless they say so. The slab is Pt48Si48, with its lowest 48 atoms held, in a cell of 1.58 nm² by 25 Å, with a dipole correction. Its k-mesh is 2×2 shifted for structures and 2×2 shifted for energies, which are extrapolated from a Gaussian smearing of 0.2 eV. Each energy had a search for lower electronic states. rev-vdW-DF2's also tested for a magnet, and the other methods have spin only where it found one. Wavenumbers are with the slab held still, so by the reduced mass the stretch of a bond to one of its atoms is too low, by up to about half where that atom is much the lighter. Reactants and products are each at their lowest found, and apart, from runs that aren't among those timed here. Atoms count as bonded within 1.22 times the sum of their covalent radii plus 0.1 Å, and hollows of different stacking aren't told apart.", "search": "The learned potential PET-MAD began 18 scans and 40 guesses with the bonds half made, and refined the lowest, which it also tried at 24 other places. Another learned potential climbed from 32 copies of the lowest tops. DFT tried 3 of the lowest paths, and a lower one may exist. Moves between sites and conformers are taken to be faster than the step. One calculator jumped between all these structures, which is the likely cause of any warning on its trajectory's energy.", "known_errors": ["Against 15 barriers of small molecules on Ru, Rh, Ir and NiAl, derived from measurements (three are those of functionals that match molecular beams, one of them RPBE), the mean absolute error was 0.41 eV (46% of the mean size) in rev-vdW-DF2, 0.50 (55%) in r²SCAN+rVV10, 0.35 (39%) in optB88-vdW and 0.16 (18%) in RPBE. On average rev-vdW-DF2 put the 7 from the gas 0.56 eV (77%) too low, the 5 splittings on the surface 0.29 eV (31%) too low and the 3 recombinations 0.28 eV (22%) too high. In rev-vdW-DF2, 29 differences between them of over 0.2 eV (0.87 on average) were 58% off, and 86% had the right sign. So rev-vdW-DF2 missed our pass mark (0.2 eV and 25%, with differences under 50% off and 85% right in sign). RPBE met it. Trends between faces are barely tested. No measured case had a halogen, a precursor or a large ligand, or was on Mo or a silicide.", "A random 162 steps were searched again on PET-MAD alone, about three times as hard and from another seed. In rev-vdW-DF2 its top was over 0.1 eV lower (about 14% of a typical barrier) in 24, and that much higher in 11. Only 10 of the lower ones were converged saddles that lead to the products, and those were at most 0.5 eV lower.", "As a test of the program alone, VASP made r²SCAN+rVV10 single points on the same structures for 1099 steps of smaller fragments without spin. Its barriers differed from our DFT code's by a mean 0.004 eV (0.6% of their mean size), and by at most 0.03."], "outcome": "The top is a saddle that was converged on DFT's forces, with a negative curvature along its mode. DFT relaxations from its two sides gave the structures before and after it. Those could stop at 0.05 eV/Å, so either may be a shelf and no true minimum.", "top_above_the_reactants_eV": {"rev-vdW-DF2": 0.54, "r²SCAN+rVV10": 0.63, "optB88-vdW": 0.55, "RPBE": 0.54, "range": "0.09 eV, 16% of their mean size (0.09 eV without RPBE)"}, "reaction_energy_eV": {"rev-vdW-DF2": 0.15, "r²SCAN+rVV10": 0.06, "optB88-vdW": 0.14, "RPBE": -0.07, "range": "0.22 eV, 210% of their mean size (0.09 eV without RPBE)", "signs": "differ, but only by RPBE's"}, "rates": {"about": "By transition-state theory, at kT/h over the highest in free energy of the top and the two sides, with no tunnelling, diffusion or count of equivalent paths. Where two fragments meet, a constant is per site, and is to be multiplied by both coverages. The adsorbate's atoms vibrate harmonically on a rigid slab, with imaginary modes and those under 50 cm⁻¹ raised to that, which understates the entropy of what is loosely bound.", "°C": [200, 300, 400], "forward": {"rev-vdW-DF2_zero_point_change_to_the_top_eV": -0.07, "rev-vdW-DF2_prefactor_over_the_top_at_300_°C_per_s": "1.5e+13", "log10_rate_constant_per_s": {"rev-vdW-DF2": [8.1, 9.0, 9.7], "r²SCAN+rVV10": [7.1, 8.2, 9.0], "optB88-vdW": [7.9, 8.9, 9.6], "RPBE": [8.1, 9.0, 9.7], "range": [1.0, 0.8, 0.7], "range_without_RPBE": [1.0, 0.8, 0.7]}}, "backward": {"rev-vdW-DF2_zero_point_change_to_the_top_eV": 0.01, "rev-vdW-DF2_prefactor_over_the_top_at_300_°C_per_s": "6.3e+11", "log10_rate_constant_per_s": {"rev-vdW-DF2": [7.6, 8.3, 8.8], "r²SCAN+rVV10": [5.7, 6.8, 7.5], "optB88-vdW": [7.4, 8.1, 8.7], "RPBE": [5.3, 6.4, 7.2], "range": [2.3, 1.9, 1.6], "range_without_RPBE": [1.9, 1.5, 1.3]}}}, "in_rev-vdW-DF2": {"apart": {"SiH2N(CH3)2*": "N to 1 Si; Si to 1 Pt and 1 Si", "N(CH3)2*": "N to 1 Si", "SiH2*": "Si to 1 Pt and 1 Si"}, "along_the_path": {"before": {"eV_against_the_top_on_the_structures_mesh": -0.54, "parting_N5–Si10_Å": 1.93, "bonded": "N to 1 Si; Si to 1 Pt and 1 Si"}, "top": {"eV_against_the_top_on_the_structures_mesh": 0.0, "parting_N5–Si10_Å": 2.56, "bonded": "N to 1 Si; Si to 2 Pt"}, "after": {"eV_against_the_top_on_the_structures_mesh": -0.25, "parting_N5–Si10_Å": 3.47, "bonded": "N to 1 Si; Si to 2 Pt"}}, "at_the_top": {"bonds_to_the_slab_Å": {"N5–Si(s)": [1.8], "Si10–Pt(s)": [2.44, 2.53]}, "own_bonds_Å": {"C1–N5": 1.47, "N5–C6": 1.47, "Si10–H11": 1.5, "Si10–H12": 1.49}, "bader_charge_e": -0.05, "bader_charges_e": {"C1": 0.3, "N5": -1.38, "C6": 0.31, "Si10": 1.87}, "work_function_eV": {"clean": 5.07, "with_it": 4.54}, "d_band_centre_of_the_bonded_atoms_when_clean_eV": -3.4, "largest_move_of_a_slab_atom_Å": 0.11, "wavenumbers_cm-1": "182i 72 99 104 171 199 217 266 282 287 335 436 467 516 755 900 917 1025 1070 1114 1121 1215 1386 1409 1415 1429 1434 1451 2093 2137 2890 2905 2968 2971 2994 3018", "structure_Å": "C1 0.00 0.00 2.58; H2 1.08 0.02 2.83; H3 -0.58 0.06 3.52; H4 -0.22 -0.96 2.09; N5 -0.37 1.13 1.71; C6 -0.15 2.41 2.39; H7 -0.50 3.24 1.76; H8 -0.71 2.42 3.34; H9 0.93 2.57 2.61; Si10 -2.83 0.88 1.07; H11 -3.47 -0.10 2.00; H12 -2.74 2.16 1.83; Si(s) 0.11 1.00 -0.02; Pt(s) -3.93 1.74 -1.04; Pt(s) -1.86 -0.24 -0.87"}}, "run_times": ["a search for a fragment's poses with the learned potential PET-MAD (108 atoms): 766 s on 16 vCPUs (Intel Xeon).", "a search for a step's saddles with the learned potential PET-MAD (108 atoms): 654 s on 16 vCPUs (AMD EPYC).", "rev-vdW-DF2 search for a saddle and its ends in our DFT code, with the learned potential PET-MAD choosing the steps (108 atoms): 1,485 s on 16 vCPUs (Intel Xeon).", "rev-vdW-DF2 relaxation of a slab in our DFT code (96 atoms): 43 s on 16 vCPUs (AMD EPYC).", "rev-vdW-DF2 single point on a slab in our DFT code, with a search for lower electronic states, 3 runs (96 to 108 atoms): 25 to 840 s each on 16 vCPUs (AMD EPYC, Intel Xeon).", "r²SCAN+rVV10 single point on a slab in our DFT code, with a search for lower electronic states, 2 runs (96 to 108 atoms): 137 to 252 s each on 16 vCPUs (AMD EPYC).", "optB88-vdW single point on a slab in our DFT code, with a search for lower electronic states, 2 runs (96 to 108 atoms): 42 to 98 s each on 16 vCPUs (AMD EPYC, Intel Xeon).", "RPBE single point on a slab in our DFT code, with a search for lower electronic states, 2 runs (96 to 108 atoms): 25 to 32 s each on 16 vCPUs (AMD EPYC).", "searches for saddles and their ends with a learned potential, and not DFT (108 atoms): 18 s on one shared H100.", "rev-vdW-DF2 force constants of an adsorbate by finite differences in our DFT code, 2 runs (108 atoms): 1,008 to 1,663 s each on 16 vCPUs (Intel Xeon)."]}